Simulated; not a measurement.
{"formula": "Lu2Ti2O7", "space_group": "P2_1", "property": "electric field gradients and quadrupole couplings", "method": {"name": "r²SCAN", "program": "dft", "known_error": "In our tests on 74 crystals, 83 quadrupole couplings of various elements lay typically 10% from the measured ones, and within 25% four times in five, though small ones can be far off."}, "notes": ["The gradients are for atoms at rest. Vzz is the tensor's principal value of largest size. A coupling is the size of eQVzz/h, for the isotope's tabulated quadrupole moment Q (Stone, IAEA, INDC(NDS)-0833, 2021). A site's number counts its element's sites in the structure's order.", "Spin–orbit coupling is left out, which can move the gradients at and beside Lu. In our tests it moved some heavy elements' by next to nothing, and Bi's in Bi₂Se₃ by over half.", "The remaining notes are on the crystal's structure and ground state.", "In a wide-gap oxide of Ti, V, Nb, Ta, Mo or W, the gap in r²SCAN is typically 0 to 15% below the measured edge of absorption, by our tests."], "caution": "Some of these results are doubtful; see the notes after them.", "structure": {"cell": {"a": 7.392, "b": 5.227, "c": 13.035, "beta": 98.32}, "sites": [["Lu", "2a", 0.14, 0, 0.0604], ["Lu", "2a", 0.2359, 0.582, 0.4285], ["Lu", "2a", 0.2862, 0.1123, 0.636], ["Lu", "2a", 0.3568, 0.5786, 0.8876], ["Ti", "2a", 0.0293, 0.5888, 0.6227], ["Ti", "2a", 0.0708, 0.0749, 0.821], ["Ti", "2a", 0.4087, 0.5637, 0.1715], ["Ti", "2a", 0.4681, 0.0887, 0.3721], ["O", "2a", 0.0032, 0.9277, 0.6781], ["O", "2a", 0.0645, 0.3115, 0.5257], ["O", "2a", 0.0718, 0.7919, 0.9088], ["O", "2a", 0.1311, 0.4041, 0.7338], ["O", "2a", 0.1455, 0.2918, 0.932], ["O", "2a", 0.171, 0.6936, 0.1805], ["O", "2a", 0.221, 0.9949, 0.3815], ["O", "2a", 0.2725, 0.7125, 0.5907], ["O", "2a", 0.3263, 0.9697, 0.8038], ["O", "2a", 0.3618, 0.2553, 0.1189], ["O", "2a", 0.4153, 0.7675, 0.0505], ["O", "2a", 0.4177, 0.4299, 0.3234], ["O", "2a", 0.4501, 0.3154, 0.5282], ["O", "2a", 0.4834, 0.4018, 0.7377]], "relaxed_in": "r²SCAN", "starting_structure": "a guess, made by putting other elements into another crystal's structure, and relaxing or resizing it with learned potentials"}, "values": {"sites": {"Lu1": {"Vzz_1e21_V_per_m2": -14.3, "asymmetry": 1.0, "isotope": "175Lu", "quadrupole_coupling_size_MHz": 1208, "highest_NQR_line_MHz": 231}, "Lu2": {"Vzz_1e21_V_per_m2": -14.4, "asymmetry": 0.34, "isotope": "175Lu", "quadrupole_coupling_size_MHz": 1212, "highest_NQR_line_MHz": 257}, "Lu3": {"Vzz_1e21_V_per_m2": -9.29, "asymmetry": 0.33, "isotope": "175Lu", "quadrupole_coupling_size_MHz": 784, "highest_NQR_line_MHz": 166}, "Lu4": {"Vzz_1e21_V_per_m2": -14.4, "asymmetry": 0.61, "isotope": "175Lu", "quadrupole_coupling_size_MHz": 1218, "highest_NQR_line_MHz": 251}, "Ti1": {"Vzz_1e21_V_per_m2": 3.04, "asymmetry": 0.45, "Vzz_axis": "at 28° to its shortest bond (to O)", "isotope": "49Ti", "quadrupole_coupling_size_MHz": 18.2, "highest_NQR_line_MHz": 3.81}, "Ti2": {"Vzz_1e21_V_per_m2": 3.79, "asymmetry": 0.32, "Vzz_axis": "at 72° to its shortest bond (to O)", "isotope": "49Ti", "quadrupole_coupling_size_MHz": 22.7, "highest_NQR_line_MHz": 4.81}, "Ti3": {"Vzz_1e21_V_per_m2": -3.07, "asymmetry": 0.32, "Vzz_axis": "at 44° to its shortest bond (to O)", "isotope": "49Ti", "quadrupole_coupling_size_MHz": 18.3, "highest_NQR_line_MHz": 3.89}, "Ti4": {"Vzz_1e21_V_per_m2": 4.27, "asymmetry": 0.65, "Vzz_axis": "at 29° to its shortest bond (to O)", "isotope": "49Ti", "quadrupole_coupling_size_MHz": 25.5, "highest_NQR_line_MHz": 5.22}, "O1": {"Vzz_1e21_V_per_m2": 2.02, "asymmetry": 0.53, "isotope": "17O", "quadrupole_coupling_size_MHz": 1.25, "highest_NQR_line_MHz": 0.358}, "O2": {"Vzz_1e21_V_per_m2": -2.04, "asymmetry": 0.95, "isotope": "17O", "quadrupole_coupling_size_MHz": 1.26, "highest_NQR_line_MHz": 0.337}, "O3": {"Vzz_1e21_V_per_m2": -0.4, "asymmetry": 0.77, "isotope": "17O", "quadrupole_coupling_size_MHz": 0.25, "highest_NQR_line_MHz": 0.069}, "O4": {"Vzz_1e21_V_per_m2": -1.96, "asymmetry": 0.47, "isotope": "17O", "quadrupole_coupling_size_MHz": 1.21, "highest_NQR_line_MHz": 0.35}, "O5": {"Vzz_1e21_V_per_m2": 1.16, "asymmetry": 0.24, "isotope": "17O", "quadrupole_coupling_size_MHz": 0.72, "highest_NQR_line_MHz": 0.214}, "O6": {"Vzz_1e21_V_per_m2": 1.21, "asymmetry": 0.28, "isotope": "17O", "quadrupole_coupling_size_MHz": 0.746, "highest_NQR_line_MHz": 0.22}, "O7": {"Vzz_1e21_V_per_m2": -1.91, "asymmetry": 0.33, "isotope": "17O", "quadrupole_coupling_size_MHz": 1.18, "highest_NQR_line_MHz": 0.348}, "O8": {"Vzz_1e21_V_per_m2": 2.43, "asymmetry": 0.15, "isotope": "17O", "quadrupole_coupling_size_MHz": 1.5, "highest_NQR_line_MHz": 0.449}, "O9": {"Vzz_1e21_V_per_m2": -1.91, "asymmetry": 0.45, "isotope": "17O", "quadrupole_coupling_size_MHz": 1.18, "highest_NQR_line_MHz": 0.342}, "O10": {"Vzz_1e21_V_per_m2": 1.43, "asymmetry": 0.85, "isotope": "17O", "quadrupole_coupling_size_MHz": 0.887, "highest_NQR_line_MHz": 0.241}, "O11": {"Vzz_1e21_V_per_m2": 1.35, "asymmetry": 0.62, "isotope": "17O", "quadrupole_coupling_size_MHz": 0.837, "highest_NQR_line_MHz": 0.236}, "O12": {"Vzz_1e21_V_per_m2": 2.4, "asymmetry": 0.75, "isotope": "17O", "quadrupole_coupling_size_MHz": 1.49, "highest_NQR_line_MHz": 0.41}, "O13": {"Vzz_1e21_V_per_m2": 2.01, "asymmetry": 0.95, "isotope": "17O", "quadrupole_coupling_size_MHz": 1.25, "highest_NQR_line_MHz": 0.332}, "O14": {"Vzz_1e21_V_per_m2": -2.04, "asymmetry": 0.58, "isotope": "17O", "quadrupole_coupling_size_MHz": 1.26, "highest_NQR_line_MHz": 0.357}}}, "ground_state": {"method": "r²SCAN", "program": "dft", "energy_above_hull_meV_per_atom": 0, "magnetic_order": "none"}, "notes_on_the_results": {"notes": ["Where the asymmetry is near 1, Vzz's sign and axis say little."]}, "run_times": {"this_property": ["r²SCAN single point with electric field gradients (44 atoms, 80 k-points): 58 s on 16 vCPUs (AMD EPYC)."]}}